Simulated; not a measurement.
{"formula": "Ca2AuZn4Ga3", "space_group": "P-4m2", "property": "Mössbauer parameters", "of": {"nucleus": "197Au"}, "method": {"name": "r²SCAN", "program": "dft", "known_error": "Those of linear gold(I) were 11 to 38% too small, and those of square-planar gold(III) up to 1.9 mm/s off, most of all where the measured one is near zero."}, "notes": ["Spin–orbit coupling is left out, which can move the gradients at and beside Au. In our tests it moved some heavy elements' by next to nothing, and Bi's in Bi₂Se₃ by over half.", "The line was fitted to shifts from −1.47 to +2.45 mm/s, so one outside that range may be further off."], "structure": {"cell": {"a": 4.192, "c": 10.827}, "sites": [["Ca", "2g", 0, 0.5, 0.2502], ["Au", "1a", 0, 0, 0], ["Zn", "1c", 0.5, 0.5, 0.5], ["Zn", "1d", 0, 0, 0.5], ["Zn", "2g", 0, 0.5, 0.8604], ["Ga", "1b", 0.5, 0.5, 0], ["Ga", "2g", 0, 0.5, 0.6338]], "relaxed_in": "r²SCAN", "starting_structure": "a calculated one from the Alexandria database"}, "values": {"sites": {"Au": {"isomer_shift_mm_per_s": null, "quadrupole_splitting_mm_per_s": -0.37, "Vzz_1e21_V_per_m2": -3.5, "asymmetry": 0, "Vzz_axis": "along c"}}}, "ground_state": {"method": "r²SCAN", "program": "dft", "energy_above_hull_meV_per_atom": 49, "magnetic_order": "none"}, "notes_on_the_results": {"notes": ["The parameters are for atoms at rest. Velocities are for the γ ray of 77.3 keV. The splitting has the sign of eQVzz, for the ground level's tabulated quadrupole moment Q of +547 mb (Stone, IAEA, INDC(NDS)-0833, 2021).", "At Au the isomer shift comes out as +3.64 mm/s.", "At Au, a coarser mesh of k-points changes the quadrupole splitting by 0.05 mm/s.", "By Löwdin's projections in the DFT code, Au's d orbitals hold 9.68 electrons, and dxy + dx²−y² − (dxz + dyz)/2 − dz² is −0.02, with z along the axis of Vzz. These counts move charge from anions to cations, so they compare only between sites with like neighbours, and to about 0.03 electron. A positive imbalance makes Vzz more positive, but uneven p orbitals, which aren't counted, often outweigh it.", "The isomer shift is against a source in Pt, from the density at the nucleus by a straight line that is fitted to the measured shifts of 12 sites. It misses those by nearly a fifth of their range, so the shift isn't given as a value."]}, "run_times": {"this_property": ["r²SCAN single point with electric field gradients (10 atoms, 2,000 k-points): 2.3 min on 4 vCPUs (Intel Xeon).", "r²SCAN single point with electric field gradients on a coarser k-mesh as a check (10 atoms, 968 k-points): 82 s on 4 vCPUs (Intel Xeon).", "r²SCAN single point (10 atoms, 432 k-points): 38 s on 4 vCPUs (AMD EPYC).", "Together these used 17 vCPU-minutes."]}}